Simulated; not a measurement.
{"formula": "RbBiCu2F8", "space_group": "I422", "property": "band gap", "method": {"name": "HSE06, without phonons or spin–orbit coupling, but for the values that name the coupling", "program": "dft", "known_error": "In our tests on 44 magnetic insulators of 3d metals, HSE06 missed the measured gap, mostly an edge of absorption, by 0.7 eV on average, and was usually too wide."}, "notes": ["Whether the gap is direct is judged in the zone of the magnetic cell, which is twice as large as the crystal's primitive cell and folds its bands.", "Excitations within a partly filled d shell can absorb light far below this gap.", "That is with the moments along c, and is only an estimate, since a magnet's band edges may be other states in the two methods.", "The remaining notes are on the crystal's structure and ground state.", "r²SCAN can choose the wrong magnetic order, or give one to a crystal that really has none."], "values": {"band_gap_eV": 4.72, "gap_type": "indirect", "least_direct_gap_eV": 4.93, "band_gap_with_spin_orbit_eV": 4.61, "sizes_of_the_largest_moments_within_atomic_spheres_μB": {"Cu": 0.81}}, "structure": {"cell": {"a": 5.869, "c": 10.414}, "sites": [["Rb", "2a", 0, 0, 0], ["Bi", "2b", 0, 0, 0.5], ["Cu", "4d", 0, 0.5, 0.25], ["F", "16k", 0.1339, 0.3077, 0.6259]], "relaxed_in": "r²SCAN", "starting_structure": "a calculated one, made by putting other elements into a structure from the Materials Project or the Crystallography Open Database and relaxing it with the learned potential PET-OMat"}, "ground_state": {"method": "r²SCAN", "program": "dft", "energy_above_hull_meV_per_atom": 30, "band_gap_eV": 2.18, "band_gap_with_spin_orbit_eV": 2.07, "magnetic_order": "antiferromagnetic"}, "notes_on_the_results": {"notes": ["The gap with spin–orbit coupling is HSE06's, less the 0.11 eV that the coupling takes from the gap in r²SCAN on this structure."]}, "run_times": {"this_property": ["HSE06 single point with band energies (24 atoms, 18 k-points, bands at 6 k-points, spin-polarised): 68 s on 16 vCPUs (Intel Xeon)."]}}